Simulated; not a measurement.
{"formula": "Ac2CdTcO6", "space_group": "C2/m", "property": "effective masses", "method": {"name": "r²SCAN without spin–orbit coupling or phonons, as the bare bands' conductivity masses, averaged over each edge's carriers at 300 K", "program": "The DFT code and BoltzTraP2 26.3.1"}, "notes": ["A carrier's mass is the harmonic mean over directions.", "The distance to the next band is the least at one k-point, among the states within 0.1 eV of the edge.", "The masses are averaged over magnetic domains.", "Spin–orbit coupling on its heavy atoms can change the masses markedly.", "The moments are held in their order, which a real crystal may have lost at 300 K. Another order, even of nearly the same energy, can halve or double a heavy mass.", "The remaining notes are on the crystal's structure and ground state.", "r²SCAN can choose the wrong magnetic order, or give one to a crystal that really has none."], "caution": "Some of these results are doubtful; see the notes after them.", "values": {"electron_mass_mₑ": 2.8, "electron_masses_by_direction_mₑ": {"at 26° from [101]": 2.1, "along b": 3.2, "at 9° from [10−1]": 3.5}, "electron_density_of_states_mass_mₑ": 2.4, "effective_density_of_conduction_states_at_300_K_per_cm3": 9.4e+19, "distance_to_the_next_conduction_band_of_its_spin_eV": 0.06, "hole_mass_mₑ": 5.3, "hole_masses_by_direction_mₑ": {"at 20° from the normal to the ab plane": 2.7, "along b": 7.4, "along [10−1]": 17}, "hole_density_of_states_mass_mₑ": 9.8, "effective_density_of_valence_states_at_300_K_per_cm3": 7.7e+20, "distance_to_the_next_valence_band_of_its_spin_eV": 0.04}, "structure": {"cell": {"a": 10.115, "b": 5.796, "c": 5.943, "beta": 124.59}, "sites": [["Cd", "2a", 0, 0, 0], ["Ac", "4i", 0.2479, 0, 0.7349], ["Tc", "2d", 0, 0.5, 0.5], ["O", "4i", 0.2683, 0, 0.1706], ["O", "8j", 0.0585, 0.2596, 0.3254]], "relaxed_in": "r²SCAN", "starting_structure": "a calculated one from the Alexandria database"}, "ground_state": {"method": "r²SCAN", "program": "dft", "energy_above_hull_meV_per_atom": 0, "magnetic_order": "antiferromagnetic"}, "notes_on_the_results": {"notes": ["The magnetic cell is twice as large as the crystal's primitive cell. That folds the bands, so the next band can be the same one, brought from another wavevector.", "The remaining notes are on the crystal's structure and ground state.", "Without a U, the gap in r²SCAN of a compound with moments on an open d shell can be several times too narrow."], "on_the_method": {"known_error": "We have no test on magnets or on bands as narrow as its holes', whose masses depend strongly on the functional, and whose real carriers often hop as small polarons."}}, "run_times": {"this_property": ["r²SCAN single point with band energies, 6 runs (20 atoms, 150 k-points, spin-polarised): from 37 s (bands at 1 k-point) to 2.4 min (bands at 320 k-points) on 16 vCPUs, summing to 8.5 min.", "BoltzTraP2, band interpolation and Boltzmann transport (20 atoms, 12 bands, 617 irreducible k-points): 12 s on 4 vCPUs (AMD EPYC).", "Together these used 2.3 vCPU-hours."]}}